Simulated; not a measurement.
{"fragment": "CHOH", "formula": "CH2O", "covered_by": "PF3*, 3 in the cell, or 2.9 a nm²", "face": "Ru(0001)", "about": "Part of a network of reactions for the thermal atomic layer deposition of Ru on itself. The slab was cut from the crystal at rev-vdW-DF2's lattice (a = 2.711, c = 4.276 Å), and is 6.4 Å thick, with its lowest 50% of atoms held. In rev-vdW-DF2's tests of this slab with Cl, CO and an adatom, a finer k-mesh than the energies' moved an energy of adsorption by up to 0.01 eV (0.5%), a wider cell (where the site was the same) by 0.01 eV (0.6%), and more held layers by 0.07 eV (3.3%), where the percentages are of those energies' mean size.", "method": "Plane-wave PAW DFT in our DFT code. rev-vdW-DF2 made the structures and vibrations, from starts that learned potentials proposed, and r²SCAN+rVV10, optB88-vdW and RPBE are single points on those structures. optB88-vdW is close kin to rev-vdW-DF2, so their agreement shows little. RPBE has no dispersion, so it binds large fragments too weakly, to the slab and to each other. A star marks what is adsorbed. Energies are electronic, with no zero-point energy unless they say so. PET-MAD ran with D3 dispersion. The slab is Ru64, with its lowest 32 atoms held, in a cell of 1.02 nm² by 22.5 Å, with a dipole correction. Its k-mesh is 2×2 shifted for structures and 3×3 shifted for energies, which are extrapolated from a Gaussian smearing of 0.2 eV. Each energy had a search for lower electronic states. rev-vdW-DF2's also tested for a magnet, and the other methods have spin only where it found one. In a bond or a structure the slab's atoms are marked (s) and the layer's (l), and z is from the slab's highest atom under the layer alone. Atoms count as bonded within 1.22 times the sum of their covalent radii plus 0.1 Å, and hollows of different stacking aren't told apart. Wavenumbers are with the slab held still, so by the reduced mass the stretch of a bond to one of its atoms is too low, by up to about half where that atom is much the lighter. The layer is held still too, so the stretch of a heavy atom's bond to one of its light atoms can be several times too low. The layer's copies are spectators, and whatever the equation names is added to them. Every structure has that same count, which stay whole on the slab but are arranged anew, and its energy is taken against the layer alone, as its own search arranged it, which needn't be the lowest way. What is added can squeeze the spectators into the rest of a small cell, which can cost more than on a wide face at this coverage. Only a metal atom that is added, bare or in a complex, may bond to spectators, and not if one of its ligands is their like. Any other bond to one counts as another species, and so as another step. Whether such a layer would form, or last at a process's temperature, isn't tested here.", "the_layer_alone_in_rev-vdW-DF2": {"copies_by_their_bonds": {"P to 1 Ru": 3}}, "known_errors": ["Against 9 binding energies of H, O and small molecules on Ru, Rh and Ir, derived from measurements, the mean absolute error was 0.33 eV (29% of the mean size) in rev-vdW-DF2, 0.49 (43%) in r²SCAN+rVV10, 0.33 (29%) in optB88-vdW and 0.29 (25%) in RPBE. In rev-vdW-DF2, all of them were too strong. RPBE's error is mostly that of NH₃ and two alkanes, which it binds too weakly or not at all. In rev-vdW-DF2, 7 differences between them of over 0.2 eV (0.61 on average) were 25% off, and 100% had the right sign. So rev-vdW-DF2 missed our pass mark (0.2 eV and 25%, with differences under 50% off and 85% right in sign). Trends between faces are barely tested. No measured case had a halogen, a precursor or a large ligand, or was on Mo or a compound.", "That check is of clean faces. Among spectators only two values were checked, water's binding among O on Ru and CO's barrier to burning among O on Rh (with 0.44 of a layer, against the measured 0.5), and the mean absolute error was 0.18 eV (20% of the mean size) in rev-vdW-DF2, 0.33 (37%) in r²SCAN+rVV10, 0.18 (21%) in optB88-vdW and 0.27 (30%) in RPBE. These are too few for a pass.", "A lower arrangement may exist. A fragment that is no step's reactant has seldom had such a start.", "Of 161 random states and tops on covered faces, a search twice as long from another seed found one lower by over 0.1 eV for 29 (18%), by 1.12 eV at most, and only a higher one for 25. It found one for 1 of the 2 that had none.", "In 14 random cases with no spin in the narrower cells, VASP's r²SCAN+rVV10 gave the saddles' heights over their two ends within 0.008 eV of this program's on average (1.0% of their mean size), and 0.04 eV at worst."], "search": "The learned potential PET-MAD relaxed 72 starts, and then 32 changes to the lowest. Some were set aside, as it broke up (4 starts). Another learned potential relaxed the lowest again. DFT relaxed 5 of the proposed structures.", "reaction": "CH4(g) + H2O(g) → CHOH* + 2 H2(g)", "its_energy_eV": {"covered": {"rev-vdW-DF2": 1.11, "r²SCAN+rVV10": 1.19, "optB88-vdW": 1.11, "RPBE": 2.06, "range": "0.95 eV, 69% of their mean size (0.08 eV without RPBE)", "signs": "agree"}}, "in_rev-vdW-DF2": {"bonded": "C to 2 Ru; O to 1 Ru", "bonds_to_the_slab_Å": {"C1–Ru(s)": [2.07, 2.08], "O3–Ru(s)": [2.21]}, "own_bonds_Å": {"C1–H2": 1.1, "C1–O3": 1.45, "O3–H4": 0.98}, "bader_charge_e": -0.32, "bader_charges_e": {"C1": 0.05, "H2": 0.07, "O3": -1.03, "H4": 0.59}, "work_function_eV": {"the_layer_alone": 5.68, "with_it": 5.41}, "wavenumbers_cm-1": "179 201 327 365 511 595 640 841 1087 1221 2934 3493", "to_the_nearest_spectators_Å": ["H4–F(l) 2.09", "H4–F(l) 2.41", "H2–F(l) 3.09"], "structure_Å": "C1 0.00 0.00 1.51; H2 -0.04 -0.68 2.38; O3 0.04 1.38 1.98; H4 -0.76 1.59 2.53; Ru(s) -1.36 -0.28 -0.04; Ru(s) 1.34 -0.27 -0.03; Ru(s) 0.00 2.13 -0.10; F(l) -1.49 3.45 3.14; F(l) -3.00 0.83 2.95; F(l) -0.83 -3.61 2.96"}, "notes": ["So that value says nothing of the layer's effect, and isn't given."], "doubts": ["Some of these results are doubtful; see the notes after them."], "notes_on_the_results": {"doubts": ["In rev-vdW-DF2 1 of 5 starts of CHOH* didn't stay as they were. The lowest of those became COH* + H*, 0.89 eV below the given state, which may be short-lived."]}, "run_times": ["a search for a fragment's layers with the learned potential PET-MAD (96 atoms): 1,696 s on 16 vCPUs (AMD EPYC).", "anneals by molecular dynamics, and relaxations with a learned potential, and not DFT (76 atoms): 89 s on one shared H100.", "relaxations with a learned potential, and not DFT, 2 runs (76 to 80 atoms): 1 to 2 s each on one shared H100.", "rev-vdW-DF2 relaxation of a slab in our DFT code, 9 runs (76 to 80 atoms): 71 to 240 s each on 16 vCPUs (AMD EPYC, Intel Xeon).", "rev-vdW-DF2 single point on a slab in our DFT code, with a search for lower electronic states, 3 runs (76 to 80 atoms): 54 to 573 s each on 16 vCPUs (AMD EPYC, Intel Xeon).", "a search for a fragment's poses with the learned potential PET-MAD (68 atoms): 105 s on 16 vCPUs (AMD EPYC).", "a search for a fragment's poses among spectators with the learned potential PET-MAD (80 atoms): 427 s on 16 vCPUs (AMD EPYC).", "r²SCAN+rVV10 single point on a slab in our DFT code, with a search for lower electronic states, 2 runs (76 to 80 atoms): 126 to 166 s each on 16 vCPUs (AMD EPYC).", "optB88-vdW single point on a slab in our DFT code, with a search for lower electronic states, 2 runs (76 to 80 atoms): 47 to 54 s each on 16 vCPUs (AMD EPYC).", "RPBE single point on a slab in our DFT code, with a search for lower electronic states, 2 runs (76 to 80 atoms): 32 to 48 s each on 16 vCPUs (AMD EPYC).", "rev-vdW-DF2 force constants of an adsorbate by finite differences in our DFT code (80 atoms): 401 s on 16 vCPUs (AMD EPYC)."]}